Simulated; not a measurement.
{"series": "The ions of Pd(OH)₂₋ₙ(acac)ₙ, in the gas", "what_changes": "the number of OH ligands that acac replaces, n", "about": "These values are gathered from the members' own records, and the series may have further members that aren't given here. A pair of members is compared in the methods that have both. The methods disagree on it if two put it in opposite orders, each by more than any stated margin, and it's otherwise too close to tell if one is within that margin. Signs are counted likewise. A percentage is null where the mean size is within the margin. Agreement between methods doesn't show that they're right.", "quantities": [{"quantity": "the vertical ionisation energy, in eV", "methods_and_checks": ["Single points in PySCF, in a triple-zeta basis with diffuse functions (quadruple zeta for CCSD(T)), on ωB97X-D3(BJ) structures, with a shared spin–orbit shift and, unless the value is vertical, zero-point energy. A member may never have been made. The check that follows covers only the members that are marked as within it. On 24 measured vertical ionisation energies of transition metals' compounds (d⁰ and d¹⁰ halides and oxides, metallocenes and two carbonyls), ωB97M-V is off by a mean of 0.22 eV (2.3%), which passes the limit of 5% that was set beforehand, as do its trends."], "members": [{"member": "Pd(OH)2", "note": "In ωB97M-V, Pd(OH)2⁺ at the neutral's structure is a mixture of spins (⟨S²⟩ is 1.51, against 0.75 for a pure doublet), and no energy is corrected for that.", "ωB97M-V": 9.94, "PBE0-D3(BJ)": 9.86, "r²SCAN-D4": 9.78, "B2GP-PLYP-D3(BJ)": 10.24, "CCSD(T)": 10.06}, {"member": "Pd(acac)2", "ωB97M-V": 8.12, "PBE0-D3(BJ)": 7.65, "r²SCAN-D4": 7.33, "B2GP-PLYP-D3(BJ)": 8.19}], "agreement": {"margin": 0.05, "all methods": {"on_each_member's_sign": {"agree": 2, "disagree": 0}, "on_each_pair's_order": {"agree": 1, "disagree": 0}}, "PBE0-D3(BJ) against ωB97M-V": {"on_each_member's_sign": {"agree": 2, "disagree": 0}, "on_each_pair's_order": {"agree": 1, "disagree": 0}, "mean_difference": -0.275, "mean_absolute_difference_as_percent_of_the_mean_size": 3.0, "mean_absolute_difference_in_changes_between_members_as_percent_of_their_mean_size": 21.4}, "r²SCAN-D4 against ωB97M-V": {"on_each_member's_sign": {"agree": 2, "disagree": 0}, "on_each_pair's_order": {"agree": 1, "disagree": 0}, "mean_difference": -0.475, "mean_absolute_difference_as_percent_of_the_mean_size": 5.3, "mean_absolute_difference_in_changes_between_members_as_percent_of_their_mean_size": 34.6}, "B2GP-PLYP-D3(BJ) against ωB97M-V": {"on_each_member's_sign": {"agree": 2, "disagree": 0}, "on_each_pair's_order": {"agree": 1, "disagree": 0}, "mean_difference": 0.185, "mean_absolute_difference_as_percent_of_the_mean_size": 2.0, "mean_absolute_difference_in_changes_between_members_as_percent_of_their_mean_size": 12.6}}}, {"quantity": "the adiabatic ionisation energy, in eV", "methods_and_checks": ["Single points in PySCF, in a triple-zeta basis with diffuse functions (quadruple zeta for CCSD(T)), on ωB97X-D3(BJ) structures, with a shared spin–orbit shift and, unless the value is vertical, zero-point energy. A member may never have been made. Each ion has the lowest form that any start reached. Other isomers weren't searched for, and may lie lower. The check that follows covers only the members that are marked as within it. On 23 measured adiabatic ionisation energies of transition metals' compounds (small oxides, carbonyls, Cp compounds and three monofluorides), ωB97M-V is off by a mean of 0.22 eV (2.9%), which passes the limit of 5% that was set beforehand, as do its trends."], "members": [{"member": "Pd(OH)2", "ωB97M-V": 9.68, "PBE0-D3(BJ)": 9.56, "r²SCAN-D4": 9.44, "B2GP-PLYP-D3(BJ)": 9.99, "CCSD(T)": 9.84}, {"member": "Pd(acac)2", "note": "In r²SCAN-D4 the adiabatic ionisation energy is above the vertical one, by up to 0.12 eV in electronic energy, which a method's own lowest structures and states couldn't give. These are single points on ωB97X-D3(BJ)'s, so at least one of the two values is poor there.", "ωB97M-V": 7.83, "PBE0-D3(BJ)": 7.64, "r²SCAN-D4": 7.4, "B2GP-PLYP-D3(BJ)": 7.88}], "agreement": {"margin": 0.05, "all methods": {"on_each_member's_sign": {"agree": 2, "disagree": 0}, "on_each_pair's_order": {"agree": 1, "disagree": 0}}, "PBE0-D3(BJ) against ωB97M-V": {"on_each_member's_sign": {"agree": 2, "disagree": 0}, "on_each_pair's_order": {"agree": 1, "disagree": 0}, "mean_difference": -0.155, "mean_absolute_difference_as_percent_of_the_mean_size": 1.8, "mean_absolute_difference_in_changes_between_members_as_percent_of_their_mean_size": 3.8}, "r²SCAN-D4 against ωB97M-V": {"on_each_member's_sign": {"agree": 2, "disagree": 0}, "on_each_pair's_order": {"agree": 1, "disagree": 0}, "mean_difference": -0.335, "mean_absolute_difference_as_percent_of_the_mean_size": 3.8, "mean_absolute_difference_in_changes_between_members_as_percent_of_their_mean_size": 10.3}, "B2GP-PLYP-D3(BJ) against ωB97M-V": {"on_each_member's_sign": {"agree": 2, "disagree": 0}, "on_each_pair's_order": {"agree": 1, "disagree": 0}, "mean_difference": 0.18, "mean_absolute_difference_as_percent_of_the_mean_size": 2.1, "mean_absolute_difference_in_changes_between_members_as_percent_of_their_mean_size": 14.1}}}, {"quantity": "the adiabatic electron affinity, in eV", "methods_and_checks": ["Single points in PySCF, in a triple-zeta basis with diffuse functions (quadruple zeta for CCSD(T)), on ωB97X-D3(BJ) structures, with a shared spin–orbit shift and, unless the value is vertical, zero-point energy. A member may never have been made. Each ion has the lowest form that any start reached. Other isomers weren't searched for, and may lie lower. The check that follows covers only the members that are marked as within it. On 36 measured adiabatic electron affinities of transition metals' compounds (mostly oxides and carbonyls, with only two halides), ωB97M-V is off by a mean of 0.20 eV (9.8%), which passes the limit of 12% that was set beforehand, as do its trends."], "members": [{"member": "Pd(OH)2", "ωB97M-V": 2.46, "PBE0-D3(BJ)": 2.29, "r²SCAN-D4": 2.27, "B2GP-PLYP-D3(BJ)": 2.55, "CCSD(T)": 2.63}, {"member": "Pd(acac)2", "ωB97M-V": 1.17, "PBE0-D3(BJ)": 0.97, "r²SCAN-D4": 0.78, "B2GP-PLYP-D3(BJ)": 1.06}], "agreement": {"margin": 0.05, "all methods": {"on_each_member's_sign": {"agree": 2, "disagree": 0}, "on_each_pair's_order": {"agree": 1, "disagree": 0}}, "PBE0-D3(BJ) against ωB97M-V": {"on_each_member's_sign": {"agree": 2, "disagree": 0}, "on_each_pair's_order": {"agree": 1, "disagree": 0}, "mean_difference": -0.185, "mean_absolute_difference_as_percent_of_the_mean_size": 10.2, "mean_absolute_difference_in_changes_between_members_as_percent_of_their_mean_size": 2.3}, "r²SCAN-D4 against ωB97M-V": {"on_each_member's_sign": {"agree": 2, "disagree": 0}, "on_each_pair's_order": {"agree": 1, "disagree": 0}, "mean_difference": -0.29, "mean_absolute_difference_as_percent_of_the_mean_size": 16.0, "mean_absolute_difference_in_changes_between_members_as_percent_of_their_mean_size": 15.5}, "B2GP-PLYP-D3(BJ) against ωB97M-V": {"on_each_member's_sign": {"agree": 2, "disagree": 0}, "on_each_pair's_order": {"agree": 1, "disagree": 0}, "mean_difference": -0.01, "mean_absolute_difference_as_percent_of_the_mean_size": 5.5, "mean_absolute_difference_in_changes_between_members_as_percent_of_their_mean_size": 15.5}}}, {"quantity": "the peak of the total cross section for ionisation by electrons, in Å²", "methods_and_checks": ["The binary-encounter-Bethe (BEB) model, on PySCF's Hartree–Fock orbitals with its threshold moved to DFT's ionisation energy, or on G₀W₀'s levels from ωB97X-D3(BJ). Both have core potentials beyond Ne. On 1 measured peak cross section of a transition metal's compound, BEB on Hartree–Fock's levels is off by 0.30 Å² (2.0%), but that is too few to judge."], "members": [{"member": "Pd(OH)2", "BEB on Hartree–Fock's levels": 8.18, "BEB on G₀W₀'s levels": 10.3}, {"member": "Pd(acac)2", "BEB on Hartree–Fock's levels": 31.9, "BEB on G₀W₀'s levels": 38.8}], "agreement": {"BEB on G₀W₀'s levels against BEB on Hartree–Fock's levels": {"on_each_member's_sign": {"agree": 2, "disagree": 0}, "on_each_pair's_order": {"agree": 1, "disagree": 0}, "mean_difference": 4.51, "mean_absolute_difference_as_percent_of_the_mean_size": 22.5, "mean_absolute_difference_in_changes_between_members_as_percent_of_their_mean_size": 20.2}}}, {"quantity": "the mean static electronic polarisability, in Å³", "methods_and_checks": ["ωB97M-V without its VV10 term, in PySCF, with all electrons in x2c-TZVPPall and diffuse functions. The polarisability is the electronic part alone, from the dipole in small static fields. The check that follows covers only the members that are marked as within it. On 16 measured polarisabilities (of hydrides, halides, three metallocenes and OsO4), ωB97M-V is off by a mean of 0.31 Å³ (3.6%), which passes the limit of 6% that was set beforehand, as do its trends."], "members": [{"member": "Pd(OH)2", "ωB97M-V": 7.48}, {"member": "Pd(acac)2", "ωB97M-V": 26.9}]}]}